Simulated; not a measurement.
{"formula": "NiAuZn2", "space_group": "I4/mmm", "property": "optical response and colour of a metal", "method": {"name": "r²SCAN", "program": "dft", "known_error": "In our tests on 21 metals, its reflectance near 633 nm missed the measured one by 4 percentage points in the median, but by 19 to 28 in copper, TiN and AuAl₂, and in an earlier test by 38 in VN."}, "notes": ["The spectrum is that of independent particles, without local fields or spin–orbit coupling. The free electrons' damping isn't calculated, but taken as 0.1 eV. The transitions between bands are smeared by 0.1 eV, and their lifetimes, which would smooth peaks and dips, are left out.", "A reflectance is a flat surface's at normal incidence, and the colour is that of its mirror reflection in daylight. They and ε are means over polarisations. The film is free-standing and has that mean ε, and the sunlight is AM1.5G. The sphere is far smaller than the wavelength, and a value for a range is a mean over photon energy. The dip is the lowest clear local minimum from 390 to 750 nm, and its place is only rough.", "r²SCAN puts the filled d bands of Au too high, so any transitions from them begin too low, in a true metal by some tenths of an eV.", "The lowest plasmon is taken as the first energy at which ε₁ rises through zero with an ε₂ under 2, or under 5 if that zero is sharp. The strongest peak of energy loss can lie far higher. Over 8 eV ε₁ often grazes zero, so the plasmon can be many eV wide, and another zero could have counted. Its energy hasn't been tested against measurement."], "structure": {"cell": {"a": 3.832, "c": 7.389}, "sites": [["Ni", "2a", 0, 0, 0], ["Au", "2b", 0, 0, 0.5], ["Zn", "4d", 0, 0.5, 0.25]], "relaxed_in": "r²SCAN", "starting_structure": "a calculated one from the Alexandria database"}, "values": {"unscreened_plasma_energy_of_free_electrons_eV": 7.33, "least_unscreened_plasma_energy_over_polarisations_eV": 6.31, "polarisation_of_plasmon_and_onset": "along c", "lowest_plasmon_eV": 12.32, "interband_onset_eV": null, "reflectance_percent": {"450 nm": 54, "550 nm": 48, "633 nm": 56, "650 nm": 57}, "permittivity_at_633_nm": {"ε1": -5.1, "ε2": 13}, "dip_in_reflectance": {"wavelength_nm": 520, "reflectance_percent": 47}, "interband_ε2": {"0.5 eV": 27, "0.75 eV": 22, "1 eV": 17, "1.25 eV": 14, "1.5 eV": 13, "2 eV": 12, "3 eV": 17, "5 eV": 6.9}, "plasmonic_quality_−ε1/ε2_at_633_nm": 0.4, "colour_CIELAB": {"L*": 76, "a*": 7, "b*": -4, "C*": 8}, "sunlight_absorbed_by_an_opaque_piece_percent": 34, "daylight_through_a_10_nm_film_percent": 34, "width_of_hyperbolic_range_eV": 0.0, "absorption_of_a_small_sphere_in_water_um2_per_um3": {"400 to 700 nm": 16, "700 to 1350 nm": 5.5}, "mean_interband_ε2_from_800_to_2500_nm": 18}, "ground_state": {"method": "r²SCAN", "program": "dft", "energy_above_hull_meV_per_atom": 36, "magnetic_order": "none"}, "notes_on_the_results": {"notes": ["The free electrons' plasma energy is 7.33 eV (6.3 across c and 9.0 along c). The plasmon is given for light polarised along c, where the crystal conducts best. That polarisation's ε₁ first rises through zero at 4.47 eV, but with an ε₂ of 7.4 that is too damped to count as a plasmon. The lowest zero that is sharp, or has little loss, is the plasmon at 12.32 eV.", "Up to 8 eV, the mean ε₂ of the transitions between bands has local peaks of 19 at 2.8 eV and 10 at 4.7 eV. For light polarised along c, the ε₂ of the transitions between bands is already over 1 at 0.3 eV, the lowest energy that is looked at, so no onset is given. A clear window, in which it stays under 1 just above the plasmon, is looked for only where the plasmon lies under 5 eV.", "At 633 nm, by axis, ε is −1.7 + 12i across c and −12 + 13i along c. Depending on the polarisation, it reflects 49% across c and 69% along c, a contrast of 20 points.", "Between 0.5 and 5 eV, a small sphere of it in water absorbs with its most prominent peak at 4.24 eV, where its cross-section for each volume is 72 μm² per μm³ and ε is −1.7 + 5.6i for the polarisation that absorbs most. The sphere's plasmon needs ε₁ near −3.5 and a small ε₂.", "From 2.09 eV to 2.85 eV, ε₁ is negative for one polarisation and positive for another, and that is the widest of several such stretches. But to count as hyperbolic it has to be larger in size than ε₂ in both, and no such range is 0.05 eV wide. Within that stretch it comes nearest at 2.40 eV, where ε is 5.1 + 14i across c and −4.7 + 12i along c."]}, "run_times": {"this_property": ["r²SCAN single point with independent-particle optics (4 atoms, 1,024 k-points, 55 bands, k·p interpolation between the k-points): 34 s on 4 vCPUs (AMD EPYC)."]}}